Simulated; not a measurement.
{"material": "amorphous SiO₂/largely crystalline HfO₂ with an oxide layer of 75% Ti and 25% Ta", "family": "dipole layers between amorphous silica and largely crystalline hafnia", "design": {"dopant": "Ti", "codopant": "Ta", "share": 25}, "added_cations_1e14_per_cm2": {"Ta": 1.81, "Ti": 5.44}, "method": "Learned potentials made this structure. NEP89 quenched the two films, and PET-MAD relaxed them, and then, with every mass set to 25 u, melted the middle of the stack at 5000 K, held it at 3200 K for 4.5 ps, cooled it to 1400 K in 9 ps and then to 100 K, and relaxed it. r²SCAN at 500 eV (PAW, Γ point, dipole correction) then relaxed it for up to 12 steps, towards 0.12 eV/Å. Atoms tagged 0 stayed where the potentials put them, and those tagged 2 moved as one body. The undoped stacks' and crystalline oxides' values were calculated beforehand in the DFT code, with the same PAW files. A threshold shift is the vacuum step of a blank, which is the same stack with a layer of HfO₂, less this stack's.", "check_against_measurements": "This method missed its check: for six elements, differences between mean shifts were 0.32 V off, where 0.25 was allowed and predicting no change gives 0.44. That supports a large change's direction, and not its size. The other quantities are unchecked. Measured with Ti alone, in other stacks: about +0.25 V for 1 nm of its oxide (Maeng et al., Applied Physics Letters 96, 082905, 2010).", "limits": "There is no silicon channel, gate metal or fixed charge, and the layer was put at the interface by hand. The potentials have no explicit long-range electrostatics. PET-MAD's energies favour large dipoles more than r²SCAN's do, so it probably exaggerates differences between layers. The slab's free faces can set its gap. The melt's height is fixed by an assumed volume for each oxide, which the added thickness mostly repeats.", "note": "This is one small glass. Its step scatters from glass to glass by 0.6 to 1.2 V, depending on the layer, so only the mean of many is a prediction. A state's shares are as the DFT code divides it among the atoms, and another division would give other shares.", "zero_of_the_shifts": "The blank only adds HfO₂ to HfO₂, which should shift nothing, yet its vacuum step lies 0.26 ± 0.05 V from that of the stack with no layer, for an unknown cause. So the zero of these shifts is unsure by about that much, and those from the blank were mostly more negative than the measured ones.", "threshold_shift_of_all_cells_V": {"mean": -0.002, "standard_error": 0.066, "cells": 128, "mean_from_the_stack_with_no_layer": 0.263}, "r2SCAN": {"vacuum_step_hafnia_less_silica_eV": -1.498, "slab_gap_eV": 3.053, "highest_filled_state_shares": {"Si": 0.0, "O": 0.96, "Hf": 0.04, "Ta": 0.0, "Ti": 0.0}, "lowest_empty_state_shares": {"Si": 0.0, "O": 0.2, "Hf": 0.03, "Ta": 0.0, "Ti": 0.77}, "threshold_shift_V": -0.435, "largest_force_left_eV_per_angstrom": 0.059, "dopants": {"Ta": {"effective_coordination_number": 4.62, "oxygen_bond_angstrom": 1.916, "share_of_its_oxygens_on_Si": 0.11, "share_of_its_oxygens_on_Hf": 0.56}, "Ti": {"effective_coordination_number": 4.43, "oxygen_bond_angstrom": 1.867, "share_of_its_oxygens_on_Si": 0.05, "share_of_its_oxygens_on_Hf": 0.58}}, "Si_O_Si_bridges": 47, "oxygens_on_one_Si": 2, "O_O_bonds": 0}, "structure_from_the_learned_potentials": {"cell_angstrom": [10.5, 10.5, 29.0], "elements": "Si O O O O Si Si O O O Si O Si O O Si Si O Si Si O O O O O O O Si O O Si O O O O O O O Si O Si Si O O Si O Si O O O O Si O O O O Si O O O Si O O Si O O Si O O Si Si Si O Hf Hf O O O O O O O O Hf O Hf O O O O O Hf O Hf O Hf O O O O O Hf Hf O O Hf Hf O O O O O Hf Hf O O O O Hf Hf O O O O Hf Hf O O O O Hf Hf O O Hf Hf O Hf Hf O O O Hf O O O O Ta Ti O Ti O O O Ti O Ti O O O Ti Ti O O O O Ta O O", "tags": "0000010110110111001010101011001011000011011001010110110111100001101001002212221211111122212121211221211122121112221111221221121112222221122122111111111111111111111111111", "positions_angstrom": [[2.89, 8.423, 5.818], [7.888, 6.806, 6.166], [8.286, 2.009, 7.144], [9.665, 8.575, 5.67], [4.387, 8.602, 5.242], [9.221, 1.832, 12.343], [6.776, 9.222, 8.699], [4.19, 3.403, 9.766], [1.019, 4.418, 13.202], [8.072, 8.752, 7.835], [0.042, 9.766, 12.27], [10.435, 5.286, 10.698], [1.938, 3.24, 6.885], [7.294, 10.497, 9.555], [8.511, 6.063, 12.933], [8.991, 5.633, 10.015], [1.843, 8.073, 8.359], [3.144, 2.26, 6.405], [8.321, 7.469, 12.088], [1.388, 6.0, 6.359], [6.156, 2.082, 10.575], [4.971, 0.527, 5.652], [1.552, 9.119, 12.427], [1.742, 9.541, 5.46], [7.926, 4.662, 10.852], [8.966, 5.626, 8.354], [8.63, 7.149, 10.512], [7.847, 4.588, 12.513], [0.643, 9.047, 7.818], [0.4, 2.81, 6.58], [0.413, 1.241, 10.128], [2.182, 4.626, 6.122], [4.04, 8.11, 11.702], [1.653, 3.484, 16.196], [7.006, 9.18, 5.407], [5.868, 2.868, 6.097], [1.496, 6.551, 7.891], [10.315, 5.756, 6.062], [2.411, 8.032, 11.522], [6.009, 8.258, 9.789], [8.16, 8.385, 6.241], [6.759, 0.652, 10.947], [7.939, 0.902, 11.999], [10.125, 0.452, 6.19], [8.85, 5.644, 6.731], [1.992, 1.669, 10.222], [0.329, 9.528, 6.28], [2.102, 8.226, 9.93], [4.987, 1.571, 8.156], [10.063, 2.293, 11.037], [1.846, 6.6, 11.994], [9.874, 1.693, 7.162], [0.082, 10.268, 10.715], [5.634, 10.171, 11.568], [2.157, 7.042, 5.382], [6.749, 7.899, 12.257], [5.566, 8.56, 11.338], [2.247, 4.216, 11.004], [9.391, 8.626, 12.537], [5.635, 9.435, 7.572], [4.702, 1.822, 6.564], [6.578, 3.609, 8.458], [3.113, 8.473, 7.435], [1.179, 5.136, 11.752], [8.272, 10.029, 15.529], [1.97, 3.516, 8.47], [2.611, 3.158, 9.888], [10.328, 1.296, 8.646], [8.047, 4.34, 6.266], [5.504, 2.678, 9.24], [7.188, 3.207, 6.988], [5.518, 9.542, 5.959], [3.498, 2.246, 21.93], [10.498, 0.775, 23.323], [2.11, 7.564, 18.354], [6.994, 2.245, 21.935], [5.243, 4.733, 23.7], [5.249, 7.174, 23.751], [6.845, 8.622, 18.184], [5.25, 9.982, 23.696], [6.87, 0.97, 17.731], [5.42, 6.102, 19.571], [8.736, 8.891, 20.104], [3.545, 10.059, 19.583], [0.033, 1.552, 18.223], [0.03, 5.037, 19.671], [10.495, 4.773, 21.743], [10.492, 7.497, 21.938], [0.003, 10.024, 21.739], [8.626, 0.866, 19.753], [1.751, 9.979, 23.694], [5.341, 7.124, 17.85], [3.495, 4.774, 21.744], [3.416, 4.859, 19.625], [10.496, 2.248, 21.937], [7.088, 4.953, 19.667], [1.742, 8.848, 20.087], [3.496, 7.494, 21.94], [8.744, 4.733, 23.698], [8.83, 6.206, 19.87], [7.0, 7.492, 21.932], [1.935, 2.104, 17.652], [8.674, 7.742, 18.445], [9.65, 4.262, 17.812], [1.75, 1.921, 23.746], [3.499, 0.775, 23.321], [5.214, 2.445, 18.235], [8.742, 7.177, 23.758], [5.272, 3.087, 16.064], [0.132, 6.939, 17.903], [8.82, 3.593, 20.097], [3.502, 10.019, 21.74], [6.996, 6.027, 23.327], [8.744, 3.363, 22.225], [5.238, 3.611, 20.06], [5.271, 8.967, 20.224], [6.965, 3.517, 18.214], [1.734, 6.169, 19.822], [6.995, 0.777, 23.326], [8.746, 8.613, 22.223], [5.132, 0.882, 19.537], [1.744, 4.729, 23.699], [8.75, 9.986, 23.691], [5.511, 6.197, 16.027], [8.637, 2.326, 18.4], [1.746, 8.61, 22.222], [8.782, 7.328, 16.291], [2.03, 0.954, 19.571], [1.597, 3.69, 19.994], [5.244, 1.926, 23.753], [5.245, 3.365, 22.225], [5.249, 8.611, 22.224], [1.74, 7.172, 23.752], [6.997, 10.023, 21.742], [10.491, 6.025, 23.328], [6.88, 10.126, 19.607], [3.493, 6.115, 17.999], [1.747, 3.363, 22.223], [3.493, 6.025, 23.33], [1.181, 0.82, 16.039], [8.744, 1.926, 23.752], [6.997, 4.77, 21.744], [0.181, 10.412, 19.547], [3.446, 3.398, 18.251], [3.96, 8.608, 18.127], [5.866, 0.896, 14.709], [0.246, 9.145, 15.286], [5.533, 4.643, 15.005], [4.146, 1.177, 15.217], [1.989, 7.623, 16.216], [2.014, 9.57, 15.984], [3.472, 9.993, 15.018], [10.181, 0.679, 13.106], [10.347, 5.626, 15.403], [7.259, 0.889, 15.884], [8.849, 1.822, 16.278], [2.203, 3.786, 14.513], [9.647, 9.615, 17.842], [3.722, 4.813, 14.468], [7.574, 4.428, 15.468], [0.157, 7.32, 15.932], [9.904, 0.143, 16.308], [3.739, 1.167, 17.125], [1.728, 9.621, 17.831], [6.363, 4.542, 13.209], [8.677, 3.227, 13.001], [8.759, 5.327, 16.47], [7.428, 6.067, 17.861], [3.101, 2.22, 14.173]]}, "structure_after_r2SCAN": {"cell_angstrom": [10.5, 10.5, 29.0], "elements": "Si O O O O Si Si O O O Si O Si O O Si Si O Si Si O O O O O O O Si O O Si O O O O O O O Si O Si Si O O Si O Si O O O O Si O O O O Si O O O Si O O Si O O Si O O Si Si Si O Hf Hf O O O O O O O O Hf O Hf O O O O O Hf O Hf O Hf O O O O O Hf Hf O O Hf Hf O O O O O Hf Hf O O O O Hf Hf O O O O Hf Hf O O O O Hf Hf O O Hf Hf O Hf Hf O O O Hf O O O O Ta Ti O Ti O O O Ti O Ti O O O Ti Ti O O O O Ta O O", "tags": "0000010110110111001010101011001011000011011001010110110111100001101001002212221211111122212121211221211122121112221111221221121112222221122122111111111111111111111111111", "positions_angstrom": [[2.89, 8.423, 5.818], [7.888, 6.806, 6.166], [8.286, 2.009, 7.144], [9.665, 8.575, 5.67], [4.387, 8.602, 5.242], [9.252, 1.895, 12.282], [6.776, 9.222, 8.699], [4.214, 3.429, 9.748], [1.004, 4.437, 13.072], [8.072, 8.752, 7.835], [0.09, 9.832, 12.275], [10.491, 5.384, 10.612], [1.938, 3.24, 6.885], [7.29, 10.509, 9.538], [8.58, 6.108, 12.85], [9.029, 5.703, 9.978], [1.843, 8.073, 8.359], [3.144, 2.26, 6.405], [8.371, 7.53, 12.047], [1.388, 6.0, 6.359], [6.16, 2.095, 10.577], [4.971, 0.527, 5.652], [1.61, 9.194, 12.416], [1.742, 9.541, 5.46], [7.996, 4.698, 10.773], [8.966, 5.626, 8.354], [8.657, 7.219, 10.469], [7.899, 4.648, 12.416], [0.643, 9.047, 7.818], [0.4, 2.81, 6.58], [0.446, 1.284, 10.113], [2.182, 4.626, 6.122], [4.069, 8.14, 11.703], [1.813, 3.749, 15.96], [7.006, 9.18, 5.407], [5.868, 2.868, 6.097], [1.496, 6.551, 7.891], [10.315, 5.756, 6.062], [2.443, 8.087, 11.512], [6.02, 8.267, 9.796], [8.16, 8.385, 6.241], [6.785, 0.672, 10.932], [8.0, 0.928, 11.94], [10.125, 0.452, 6.19], [8.85, 5.644, 6.731], [2.019, 1.722, 10.244], [0.329, 9.528, 6.28], [2.122, 8.25, 9.924], [4.987, 1.571, 8.156], [10.094, 2.364, 10.987], [1.847, 6.675, 12.005], [9.874, 1.693, 7.162], [0.124, 10.32, 10.718], [5.672, 10.195, 11.576], [2.157, 7.042, 5.382], [6.799, 7.941, 12.25], [5.595, 8.587, 11.343], [2.314, 4.338, 10.934], [9.448, 8.674, 12.514], [5.635, 9.435, 7.572], [4.702, 1.822, 6.564], [6.578, 3.609, 8.458], [3.113, 8.473, 7.435], [1.208, 5.22, 11.67], [8.486, 10.296, 15.248], [1.97, 3.516, 8.47], [2.638, 3.203, 9.881], [10.328, 1.296, 8.646], [8.047, 4.34, 6.266], [5.512, 2.678, 9.235], [7.188, 3.207, 6.988], [5.518, 9.542, 5.959], [3.708, 2.555, 21.568], [10.707, 1.085, 22.961], [2.315, 7.844, 17.982], [7.204, 2.554, 21.572], [5.453, 5.042, 23.337], [5.459, 7.483, 23.388], [7.068, 8.926, 17.831], [5.46, 10.292, 23.334], [7.113, 1.271, 17.41], [5.631, 6.395, 19.222], [8.962, 9.196, 19.74], [3.76, 10.346, 19.233], [0.229, 1.759, 17.791], [0.239, 5.342, 19.304], [10.705, 5.082, 21.38], [10.702, 7.806, 21.575], [0.213, 10.334, 21.376], [8.861, 1.17, 19.411], [1.96, 10.289, 23.331], [5.556, 7.435, 17.522], [3.705, 5.083, 21.382], [3.614, 5.143, 19.263], [10.706, 2.557, 21.574], [7.299, 5.247, 19.314], [1.942, 9.138, 19.709], [3.706, 7.804, 21.578], [8.954, 5.042, 23.336], [9.04, 6.501, 19.527], [7.21, 7.802, 21.569], [2.166, 2.311, 17.321], [8.889, 8.027, 18.095], [9.838, 4.55, 17.456], [1.96, 2.23, 23.384], [3.708, 1.084, 22.959], [5.431, 2.74, 17.902], [8.952, 7.486, 23.395], [5.407, 3.412, 15.81], [0.332, 7.215, 17.553], [9.037, 3.888, 19.738], [3.712, 10.328, 21.377], [7.206, 6.336, 22.964], [8.954, 3.672, 21.863], [5.456, 3.913, 19.702], [5.489, 9.255, 19.854], [7.186, 3.802, 17.874], [1.946, 6.46, 19.463], [7.205, 1.087, 22.963], [8.955, 8.922, 21.86], [5.342, 1.164, 19.18], [1.953, 5.038, 23.336], [8.96, 10.295, 23.328], [5.681, 6.526, 15.701], [8.864, 2.625, 18.051], [1.955, 8.92, 21.86], [8.978, 7.602, 15.951], [2.222, 1.225, 19.215], [1.78, 3.981, 19.64], [5.454, 2.235, 23.39], [5.455, 3.674, 21.862], [5.459, 8.92, 21.861], [1.95, 7.481, 23.39], [7.206, 10.332, 21.379], [10.701, 6.334, 22.966], [7.098, 10.427, 19.248], [3.705, 6.393, 17.651], [1.957, 3.672, 21.86], [3.703, 6.334, 22.967], [1.422, 1.089, 15.625], [8.954, 2.235, 23.39], [7.207, 5.08, 21.381], [0.36, 10.681, 19.2], [3.636, 3.631, 17.951], [4.158, 8.892, 17.779], [6.088, 1.236, 14.41], [0.431, 9.411, 14.952], [5.598, 4.934, 14.737], [4.354, 1.411, 14.89], [2.187, 7.88, 15.854], [2.225, 9.811, 15.597], [3.714, 10.233, 14.657], [10.224, 0.773, 13.072], [10.514, 5.9, 15.053], [7.499, 1.172, 15.562], [9.071, 2.122, 15.917], [2.349, 3.983, 14.279], [9.877, 9.87, 17.492], [3.784, 5.128, 14.222], [7.688, 4.729, 15.15], [0.343, 7.586, 15.577], [10.155, 0.453, 15.986], [3.978, 1.412, 16.786], [1.952, 9.914, 17.427], [6.364, 4.658, 12.964], [8.677, 3.276, 12.936], [8.918, 5.6, 16.119], [7.627, 6.363, 17.522], [3.302, 2.474, 13.875]]}, "run_times": ["melt and quench of 2 cells with the learned potential PET-MAD, 64 runs (169 atoms): 2,321 to 8,262 s each on 4 vCPUs (AMD EPYC, Intel Xeon).", "r²SCAN relaxation, 128 runs (169 atoms): 108 to 1,834 s each on 16 vCPUs (AMD EPYC, Intel Xeon).", "HSE06 single point, 4 runs (169 atoms): 456 to 996 s each on 16 vCPUs (AMD EPYC, Intel Xeon)."]}